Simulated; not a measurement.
{"formula": "C18H24Br4I2S8", "space_group": "C2/m", "property": "band gap", "method": {"name": "HSE06, without phonons or spin–orbit coupling, but for the values that name the coupling", "program": "dft", "known_error": ""}, "notes": ["The change that spin–orbit coupling makes to the gap is from HSE06 made self-consistent with it.", "Coordinates of k are in the reciprocal axes of the conventional cell."], "values": {"band_gap_eV": 0.9, "gap_type": "indirect", "valence_top_at": "zone-boundary point k = (0.5, 0.5, 0)", "conduction_bottom_at": "zone-boundary point k = (0, 1, 0.5)", "least_direct_gap_eV": 1.02, "least_direct_gap_at": "zone-boundary point k = (0, 1, 0.5)", "band_gap_with_spin_orbit_eV": 0.9, "least_direct_gap_with_spin_orbit_eV": 1.01}, "structure": {"cell": {"a": 13.326, "b": 18.848, "c": 6.181, "beta": 98.16}, "sites": [["C", "4g", 0, 0.0373, 0], ["C", "8j", 0.0417, 0.1686, 0.0811], ["C", "8j", 0.0577, 0.3139, 0.0244], ["C", "8j", 0.112, 0.3226, 0.8245], ["C", "8j", 0.1056, 0.3992, 0.7437], ["H", "8j", 0.0275, 0.4176, 0.7017], ["H", "8j", 0.0799, 0.3582, 0.136], ["H", "8j", 0.0798, 0.2859, 0.6958], ["H", "8j", 0.144, 0.4347, 0.8691], ["H", "8j", 0.1429, 0.4046, 0.5984], ["H", "8j", 0.1915, 0.3078, 0.8686], ["S", "8j", 0.0863, 0.0861, 0.1683], ["S", "8j", 0.1066, 0.2403, 0.2032], ["I", "4i", 0.2103, 0, 0.6771], ["Br", "8j", 0.2011, 0.1434, 0.6662]], "relaxed_in": "r²SCAN+rVV10", "starting_structure": "a measured one from the Crystallography Open Database"}, "ground_state": {"method": "r²SCAN+rVV10", "program": "dft", "energy_above_hull_meV_per_atom": 103, "band_gap_eV": 0.56, "band_gap_with_spin_orbit_eV": 0.55, "magnetic_order": "none"}, "run_times": {"this_property": ["HSE06 single point with band energies (56 atoms, 16 k-points, bands at 2 k-points): 75 s on 32 vCPUs (Intel Xeon).", "HSE06 single point with band energies (56 atoms, 6 k-points, bands at 2 k-points): 44 s on 16 vCPUs (Intel Xeon).", "HSE06+SOC single point with band energies (56 atoms, 6 k-points, bands at 2 k-points): 3.9 min on 32 vCPUs (Intel Xeon).", "Together these used 2.9 vCPU-hours."]}}